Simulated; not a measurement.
{"film": "amorphous In–Ga–Zn oxide (In:Ga:Zn = 4:1:1)", "defect": "one added H", "series": "Added H atoms in amorphous In–Ga–Zn oxide (In:Ga:Zn = 4:1:1), from site to site", "method": "Plane-wave PAW DFT in our DFT code, at the one k-point (¼, ¼, ¼) and at the film's own fixed lattice. r²SCAN found the structures, with the middle of a smooth cutoff at 330 eV in the searches and then at 540 eV. HSE06, DD-PBE0 and HISS are single points at those structures, at 510 eV. DD-PBE0 has 1/ε∞ = 0.257 of exact exchange, by the film's calculated ε∞, and HISS is a double range-separated hybrid. An even number of electrons was relaxed without spin, and then tested for a lower magnetic state in r²SCAN, but in the hybrids only at saddles with a narrow gap. \"HSE06, relaxed\" is no single point, but has each structure converged again in HSE06. At each charge DFT relaxed starting structures about the site, and for a full shell that stayed there a learned potential proposed more. The lowest form at the site was taken, which needn't be the lowest in the cell. Where hops were searched, it then settled, step by step, into any lower minimum that it reaches with its electrons kept, either over less than 0.2 eV or, if that minimum is no hop away, by a way no higher than its lowest hop. Values are for the settled form unless they say otherwise. H was searched throughout one sphere, of radius 3.5 Å about an O, so its forms lie at different places. At +1 it's a hydroxyl. At −1 it was searched as H⁻ on metal, and separately as a hydroxyl beside two electrons that metals trap within 4.2 Å of the H, and a level takes the lower of those in each method unless it says otherwise. That second search mostly began by drawing two metals together as the O between them made way. It had no learned potential, hops or settling, so how fast its form arises is unknown, and charge 0 wasn't started from it. A formation energy has the Fermi level at the conduction edge, counts O from ½O₂ and H from ½H₂ at rest, and has Kumagai and Oba's correction for a charge's images. A level (q/q′) is the Fermi level at which those charges tie. Levels are counted from the same method's conduction edge in the perfect cell, with its atoms at rest, so a negative one is in the gap and a positive one in the band. That edge is at Γ, from a 2×2×2 mesh. Electrons that spread over more than a quarter of the atoms are the band's, and give no value. Atoms' shares and charges, lengths and harmonic wavenumbers are r²SCAN's. A free energy adds the ideal gas and three modes for each atom that comes or goes, and no other change in the film's vibrations or edges. To see whether the glass itself had relaxed, each full shell's form was undone, with any missing O put back in the best of up to 25 holes. A form one hop away wasn't, and may include such a gain. It's the end of one of the lowest few hops, and others may end lower. In, Ga and Zn count as bonded to O within 2.65, 2.35 and 2.5 Å, and to H within 2.45, 2.2 and 2.25. A bond to O is broken or made if it passes that by 0.15 Å on both sides. Coordinates are in Å from the O, the vacant site, the H or the middle of two H.", "film's_making": "The film is modelled by 7 cubic, periodic and stoichiometric cells of 174 atoms, with no surface and no hydrogen of their own. A learned potential cooled each from a melt, at 10 K/ps from 1,900 to 700 K, at no pressure. 1 more of this film's cells was dropped for beginning to crystallise. r²SCAN relaxed the cells to zero pressure, though a cube keeps a shear stress of about 1 GPa, and aged them: it put a vacancy (neutral, and +2) or a proton at each O, or a hydride beside each metal atom, relaxed, undid that and relaxed again, and kept any form that was over 0.04 eV lower with no O–O or metal–metal bond. A wider search can still find lower ones. A sputtered or ALD film isn't made so, and its structure may differ.", "known_errors": "At 34 sites r²SCAN's search was repeated with twice the effort and another seed. Of their 60 forms, 49 kept their energy within 0.05 eV. Seven came out lower, by up to 0.4 eV (about 30% of r²SCAN's gap), and four higher, by up to 0.75. Forms in five compositions were relaxed again in cells eight times as large, in r²SCAN at the lower cutoff and with no new search. Some bare vacancies then gave their electrons to the band, and fell by 0.4 to 1.5 eV (30% of r²SCAN's gap or more), so the small cell can hold forms that a film wouldn't. They were all three neutral ones whose filled level lay within 0.3 eV of the conduction edge, three of 13 from there to 0.7, and seven of nine at +1 within 0.6, but none of 13 deeper forms. With electrons kept at the defect, 39 levels moved by 0.05 eV (root mean square; 4% of that gap), and 81 formation energies by 0.06, but 20 others, in which more than five atoms move over 0.5 Å, by 0.18 (15%). At the same structures, 16 r²SCAN levels differed in VASP by 0.04 eV, and 40 formation energies by 0.07 (root mean squares; 3 and 5% of the gap). From each method's conduction edge, 29 levels lay on average 0.57 eV higher in r²SCAN than in the RPA with G₀W₀'s edge, and 0.40 higher in HSE06 (19 and 14% of G₀W₀'s gap). DD-PBE0's and HISS's differed from the RPA's by 2 and 5% of it (root mean squares), though their gaps are 17% wider. Those tests were made before the hydroxyl was searched at −1. With about twice the starts its energy stayed within 0.05 eV at 17 of 24 sites, fell at six, by up to 0.3 eV (about 25% of r²SCAN's gap), and rose at one, by 0.4. A site then also starts from the whole cell's other minima, which lowered about one in eight, by a median of 0.3 eV and up to 1.2. Others may be missed by as much. In cells eight times as large, 20 forms with two electrons trapped beside one H were relaxed again too. Five of the nine whose filled level lay over r²SCAN's conduction edge or within 0.3 eV of it gave them to the band, but none of 11 deeper ones. With their electrons kept, their levels moved by 0.05 eV (root mean square; 3% of r²SCAN's gap). With the hydroxyl, 13 r²SCAN levels differed in VASP by 0.02 eV (2% of the gap), and 11 lay on average 0.57 eV over the RPA's, HSE06's 0.36 over, DD-PBE0's 0.04 under and HISS's 0.06 over (19, 12, 1 and 2% of G₀W₀'s gap). The correction for images puts its whole charge at the H, which by a model of two point charges lowers its level by about 0.02 eV.", "lab_check": "We found no measured thermodynamic level or formation energy of this defect in an amorphous film, so those and their trends with composition are unchecked. r²SCAN and HSE06 make H a shallow donor in crystalline ZnO, In₂O₃ and β-Ga₂O₃, as H or muonium is observed to be, while DD-PBE0 and HISS put its (+1/−1) level 0.3 eV under β-Ga₂O₃'s conduction edge. In dense amorphous InGaZnO₄ each method makes the lowest H⁺ stabler than the lowest H⁻ up to the conduction edge, in all eight cells, and in HSE06 no neutral atom was stable at any of 58 sites, as measured carriers and muons imply. A hydroxyl beside two trapped electrons, which was searched after that check, is stabler than the cell's lowest H⁺ at the edge in one of them in DD-PBE0 and HISS, and in none in r²SCAN or HSE06. With no bar set, H⁻'s filled level there (at the 50 or so sites where it stood out from the valence band) was on average 27% shallower in HSE06 than a measured state that grows with H but may be OH's, and 3 to 6% deeper in HISS and DD-PBE0. Five of hydrogen's harmonic wavenumbers in crystalline ZnO and In₂O₃ were 5.3% from measured ones in r²SCAN (root mean square, with the stretches' anharmonicity taken out), which just misses our bar of 5%. HSE06's gap of amorphous InGaZnO₄ is 21% under measured ones, and DD-PBE0's and HISS's are 8 to 9% over.", "cell": {"atoms": "In48 Ga12 Zn12 O102", "side_Å": 13.16, "film's_density_g/cm³": 6.37}, "site": "cell 1, site 140, an O that was chosen at random, apart from its cell's others", "cell's_gap_eV": {"r²SCAN": 1.07, "HSE06": 2.11, "DD-PBE0": 2.86, "HISS": 2.98, "HSE06, relaxed": 2.19}, "calculated_static_permittivity_in_the_correction": 14.0, "charges": [{"charge": "+1", "starting_structures": "55, of which 7 went to another place or bonding", "hydrogen_is": "a hydroxyl", "hydrogen": [{"nearest_O_Å": 0.999, "next_O_Å": 1.66, "between_those_O_Å": 2.63, "nearest_O's_metals": "In at 2.07 Å (5 O), In at 2.16 Å (6 O)", "Bader_charge_e": 0.64}], "from_the_chosen_site_Å": 4.17, "film's_change": {"furthest_move": "In by 1.14 Å", "move_over_0.5_Å": "1 In and 4 O", "bonds_broken": "3 In–O", "bonds_made": "5 In–O"}, "atoms_within_3.5_Å_xyz": "H 0.00 0.00 0.00; O 0.52 0.33 -0.79; O -0.56 -0.20 1.55; In 2.41 -0.68 -1.00; In -0.20 0.28 -2.73; In 1.12 0.81 2.51; In -2.28 1.05 1.58; O 2.78 -0.14 1.14; O -1.70 2.54 0.26; O 1.53 2.39 1.18; In 0.25 3.09 -0.29; Ga -1.00 -1.34 3.00", "H's_wavenumbers_cm⁻¹": [3037, 1075, 920], "formation_energy_eV": {"r²SCAN": -1.38, "HSE06": -1.18, "DD-PBE0": -0.86, "HISS": -0.8, "HSE06, relaxed": -1.12}, "of_which_the_images'_correction_in_r²SCAN_eV": 0.06, "to_add_for_a_free_energy_eV": {"for its H, against 0.05 bar of H₂": {"100 °C": 0.43}}}, {"charge": "0", "searched_without": "any start from the hydroxyl beside trapped electrons, which with one electron may be a form too, and the lowest", "starting_structures": "2, of which 1 gave electrons to the conduction band", "hydrogen_is": "H on metal", "hydrogen": [{"nearest_O_Å": 2.353, "its_metals": "Zn at 1.99 Å (4 O), In at 2.21 Å (4 O)", "Bader_charge_e": -0.12}], "from_the_chosen_site_Å": 3.5, "film's_change": {"furthest_move": "Zn by 0.80 Å", "move_over_0.5_Å": "1 Zn", "bonds_made": "1 Zn–O"}, "formation_energy_eV": {"r²SCAN": 2.16, "HSE06": 2.37, "DD-PBE0": 2.37, "HISS": 2.38}}, {"charge": "−1", "searched_as": "H⁻ on metal", "starting_structures": "45, of which 6 went to another place or bonding and 8 gave electrons to the conduction band", "hydrogen_is": "H on metal", "hydrogen": [{"nearest_O_Å": 2.575, "its_metals": "In at 1.83 Å (4 O), Zn at 2.11 Å (4 O)", "Bader_charge_e": -0.45}], "from_the_chosen_site_Å": 3.21, "film's_change": {"furthest_move": "Zn by 0.76 Å", "move_over_0.5_Å": "1 Zn", "bonds_made": "1 Ga–O and 1 Zn–O"}, "atoms_within_3.5_Å_xyz": "H 0.00 0.00 0.00; In 0.96 -1.56 0.05; Zn -1.03 1.79 0.44; O -2.28 0.96 -0.72; O 0.10 1.62 2.02; In 1.86 1.62 0.87; O -0.52 -2.22 -1.35; O 2.65 -0.26 0.02; O 0.59 2.53 -0.64; Zn -0.56 -0.09 2.71; O 0.53 -1.79 2.12; O -2.20 -0.78 1.92; In -1.99 -0.68 -2.20; O 1.47 0.27 -2.73; Ga 1.02 2.07 -2.42", "H's_wavenumbers_cm⁻¹": [1471, 738, 614], "highest_filled_Kohn–Sham_level_with_over_8%_on_H,_where_near_or_over_the_valence_edge_eV": {"r²SCAN": -0.86, "HSE06": -1.68, "DD-PBE0": -2.42, "HISS": -2.44, "HSE06, relaxed": -1.69}, "formation_energy_eV": {"r²SCAN": 1.41, "HSE06": 1.33, "DD-PBE0": 1.0, "HISS": 1.01, "HSE06, relaxed": 1.29}, "of_which_the_images'_correction_in_r²SCAN_eV": 0.09, "to_add_for_a_free_energy_eV": {"for its H, against 0.05 bar of H₂": {"100 °C": 0.29, "250 °C": 0.41}}}, {"charge": "−1", "searched_as": "a hydroxyl beside two trapped electrons", "starting_structures": "97, of which 58 gave electrons to the conduction band, 4 went to another place or bonding and 5 trapped their charge elsewhere in the film", "hydrogen_is": "a hydroxyl", "hydrogen": [{"nearest_O_Å": 0.974, "next_O_Å": 1.97, "between_those_O_Å": 2.77, "nearest_O's_metals": "Zn at 1.92 Å (5 O), In at 2.26 Å (5 O)", "Bader_charge_e": 0.6}], "trapped_electrons": {"of_the_highest_filled_level": "Zn with 2 O has 22% (and gains 0.56 e), In with 5 O has 17% (and gains 0.50 e)", "closest_of_those_metals": "Zn–In at 2.60 Å, against 3.42 in the perfect film"}, "from_the_chosen_site_Å": 3.37, "film's_change": {"furthest_move": "O by 1.75 Å", "move_over_0.5_Å": "3 O, 1 Zn and 1 In", "bonds_broken": "2 In–O and 2 Zn–O", "bonds_made": "2 In–O and 2 Zn–O"}, "atoms_within_3.5_Å_xyz": "H 0.00 0.00 0.00; O -0.82 -0.02 -0.52; O 0.68 0.86 1.63; O 0.67 -2.25 -0.46; Zn -0.67 -1.11 -2.09; In -2.68 -0.66 0.59; In -0.98 2.20 1.51; O 1.86 2.08 -0.71; Ga -0.02 -0.22 2.98; O -1.82 0.27 2.42; Ga -0.04 -2.88 1.10; O -2.73 1.64 0.08; O 0.59 0.07 -3.21; O 0.60 -1.92 2.58; In 0.91 2.14 -2.49; Zn -2.53 1.42 -1.81", "H's_wavenumbers_cm⁻¹": [3570, 905, 678], "trapped_electrons'_Kohn–Sham_level_eV": {"r²SCAN": -0.06, "HSE06": -0.56, "DD-PBE0": -1.25, "HISS": -1.0, "HSE06, relaxed": -0.77}, "formation_energy_eV": {"r²SCAN": 0.83, "HSE06": 0.65, "DD-PBE0": 0.32, "HISS": 0.3, "HSE06, relaxed": 0.57}, "of_which_the_images'_correction_in_r²SCAN_eV": 0.08, "to_add_for_a_free_energy_eV": {"for its H, against 0.05 bar of H₂": {"100 °C": 0.44}}, "relaxed_at_+1,_in_r²SCAN_at_the_lower_cutoff": {"over_the_form_given_at_+1_eV": 0.29, "film's_furthest_atom_from_its_first_place_Å": 1.57}}], "level_(+1/−1)_from_the_conduction_edge_eV": {"r²SCAN": 1.1, "HSE06": 0.92, "DD-PBE0": 0.59, "HISS": 0.55, "HSE06, relaxed": 0.85}, "that_level_with_each_form_at_−1_eV": {"searched as H⁻ on metal": {"r²SCAN": 1.39, "HSE06": 1.26, "DD-PBE0": 0.93, "HISS": 0.91, "HSE06, relaxed": 1.21}, "searched as a hydroxyl beside two trapped electrons": {"r²SCAN": 1.1, "HSE06": 0.92, "DD-PBE0": 0.59, "HISS": 0.55, "HSE06, relaxed": 0.85}}, "stable_charge_at_the_conduction_edge,_before_any_hop": {"r²SCAN": "+1", "HSE06": "+1", "DD-PBE0": "+1", "HISS": "+1", "HSE06, relaxed": "+1"}, "those_methods_agree_on_it": true, "notes": ["At charge +1, it settled outside the places or the bonding that were searched, and the values are for where it went.", "At charge +1, the film doesn't go back once the defect is undone, but in r²SCAN stays 0.12 eV over where it began.", "At charge 0, in relaxed HSE06, the electrons lie in the conduction band, so there is no value.", "At charge 0, the program warns of gap_may_close in relaxed HSE06.", "At charge 0, relaxing in HSE06 led to another structure, with a move of 2.1 Å, so that has no value.", "In the second form at −1, in r²SCAN, the highest filled level lies over the conduction edge or within 0.3 eV of it, so in a larger cell the band may take its electrons."], "note_on_the_runs": "A run of rough relaxations has up to four, with the time of all and the steps of the longest.", "run_times": ["rough r²SCAN relaxations of a search, in our DFT code, 32 runs (174 to 175 atoms): 38 to 624 s each on 8 vCPUs (AMD EPYC).", "relaxations with a learned potential, and not DFT, 2 runs (175 atoms): 7 to 9 s each on one shared H100.", "r²SCAN relaxation and single point, in our DFT code, 6 runs (174 to 175 atoms): 182 to 427 s each on 8 vCPUs (AMD EPYC, Intel Xeon).", "single points in HSE06, DD-PBE0, HISS, with the search for lower states, in our DFT code, 4 runs (174 to 175 atoms): 53 to 93 s each on one H200.", "HSE06 relaxation and single point, in our DFT code, 4 runs (174 to 175 atoms): 26 to 66 s each on one H200.", "r²SCAN force constants by finite differences, in our DFT code, 3 runs (175 atoms): 275 to 975 s each on 8 vCPUs (AMD EPYC, Intel Xeon).", "the molecule H₂ in each method, in our DFT code (2 atoms): 136 s on one H200.", "rough r²SCAN relaxations of a search, in our DFT code, 27 runs (174 to 175 atoms): 177 to 2,938 s each on 4 vCPUs (AMD EPYC, Intel Xeon).", "single points in HSE06, DD-PBE0, HISS, with the search for lower states, in our DFT code (175 atoms): 49 s on one H100.", "HSE06 relaxation and single point, in our DFT code (175 atoms): 41 s on one H100.", "r²SCAN relaxation and single point, in our DFT code (174 atoms): 14 s on one H200.", "single points in r²SCAN, HSE06, DD-PBE0, HISS, with the search for lower states, in our DFT code (174 atoms): 149 s on one H200.", "single points in HSE06, with the search for lower states, in our DFT code (174 atoms): 40 s on one H200."]}